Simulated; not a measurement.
{"property": "binding of a point defect to a dislocation", "host": "BAs", "host_structure": "zinc-blende", "dislocation": "90° Shockley partial", "burgers_vector": "1/6⟨112⟩, 1.95 Å long", "line": "⟨110⟩", "glide_plane": "{111}", "core": "As core", "form": "glide set, with the double-period reconstruction", "defect": "interstitial Cu", "series": ["Interstitials at the 90° Shockley partial (As core; double period) in BAs, by defect", "Interstitial Cu at the dislocations of BAs, by dislocation"], "definition": "The defect's energy in the perfect crystal less that at its best place found at the core, each over the same cell without it, so that a positive value means attraction. The defect is defined by the atoms added and removed, and may take any shape. The main value has the Fermi level 15% of the way up each method's own gap, which is about as near to the middle as the clean cores stay neutral in both r²SCAN and HSE06, and on each side the charge that HSE06 makes stable there, among those found. The cores' own bands keep their filling.", "cell": "A periodic cell of 576 atoms, 13.5 Å long along the line, has two straight dislocations of opposite sign, joined by a ribbon of intrinsic stacking fault. Each lies 17 Å from the nearest other, and the cell was strained to cancel its mean stress, except along the line. The two cores are chemically unlike, and can carry opposite charges, which shifts each one's electrostatic potential. One dislocation takes the defect.", "method": "Plane-wave PAW DFT in our DFT code, at 0 K, with no vibrations or spin–orbit coupling. Every run has a cutoff of 330 eV (the middle of its fade, and below the program's default for many elements), with our DFT code's larger frozen core for As, and Gaussian smearing of 0.01 eV. r²SCAN relaxed the structures, at its own lattice. The values in HSE06 and a dielectric-dependent r²SCAN hybrid (10.7% exact exchange, which is 1/ε∞ in r²SCAN) are single points on those. Each supercell's energy follows our DFT code's search for lower electronic states, magnetic ones included. The reference is a perfect supercell of 576 atoms with the same length along the line. Forces are under 0.02 eV/Å, at the k-point (¼, ¼, ¼). Charged cells have Kumagai and Oba's correction, with r²SCAN's static permittivity (a mean of 9.4), and the two cells are aligned by the potential at the atoms farthest from the cores. A charge counts only where our own test finds its carriers bound to the defect, and not spread through the cell or along a core. A carrier that only a hybrid's own relaxation would trap is missed.", "search": "At the core the learned potential PET-MAD made 96 relaxations, from unlike hollows and other places and from random leaps. At each charge of the main search another learned potential relaxed 76 starts. In 120 more in all, the interstitial had changed places with a near atom. DFT relaxed 26 structures: the lowest of those, and at other charges its own lowest and some with a bond opened. The perfect crystal was searched likewise, with 2 in DFT.", "known_errors": "This kind of calculation missed its small check against measurements. In Si, r²SCAN binds neutral O 44% and neutral B 90% more strongly than measured, and neutral Au 53% more weakly, though measurements average over sites. A weaker check of sites, mostly against images of nitride alloys, passed with 9 of 10: in eight cases in GaN, AlN and diamond (four from one experiment) r²SCAN puts the solute on the observed side of the core, as its size alone would, and in GaN it picks the dislocation that gathers more Al, but not the one that gathers more Mg. Binding energies in other hosts, and the charge levels, are unchecked. In 15 repeats, a cell with 1.8 times the atoms changed r²SCAN's binding by 0.025 eV (3%) on average, and by up to 0.08 eV (20%) for a charged dopant in GaAs. In 5, a longer line changed it by 0.016 eV (1%) on average. In 29 random cases, two searches from different seeds, one twice as wide and neither with exchanges of atoms, gave main values within 0.05 eV in 25. For a vacancy and an interstitial in SiC they differed by 0.6 and 0.7 eV (19 and 66%). In 6 cases the energy at some charge differed by over 0.1 eV, so the other charges and the levels are less sure. On 67 bindings in 14 semiconductors, r²SCAN in VASP differed by 0.024 eV (2%) on average, and at most by 0.18 eV (43%), for Cu in InP. That leaves out five in which VASP ended in another spin state, and those in which it gave no value. In 58 tests of r²SCAN, PBEsol and RPBE on small cells, these settings gave forces within 0.5% of those at 600 eV with the default cores.", "doubts": ["A charged defect's binding here includes the electrostatic potential of a charged line, which depends on the distance to the other core, and in a real crystal on its screening.", "Some of these results are doubtful; see the notes after them."], "charge": {"at_the_core": -1, "in_the_perfect_crystal": 1}, "binding_energy_eV": {"r²SCAN": 1.62, "HSE06": 0.89, "dielectric-dependent r²SCAN hybrid": 1.14}, "agreement": "All find attraction. They span 0.73 eV, or 60% of their mean size.", "by_charge": {"+1": {"r²SCAN at the core": "4 B + 4 As at 2.20–2.60 Å, 0.0 μB, and metastable, as freeing carriers to a band gains 0.75 eV", "r²SCAN in the perfect crystal": "4 B + 6 As at 2.13–2.49 Å, 0.0 μB"}, "0": {"r²SCAN at the core": "4 B + 4 As at 2.18–2.57 Å, 1.0 μB, and metastable, as freeing carriers to a band gains 0.76 eV", "r²SCAN in the perfect crystal": "leaves electrons in a band"}, "−1": {"r²SCAN at the core": "2 B + 4 As at 2.13–2.52 Å, 0.0 μB", "r²SCAN in the perfect crystal": "not calculated"}, "−2": {"r²SCAN at the core": "2 B + 2 As at 2.11–2.22 Å, 1.0 μB, but not stable while the clean core is neutral, so the core itself may hold these carriers", "r²SCAN in the perfect crystal": "not calculated"}, "−3": {"r²SCAN at the core": "2 B + 2 As at 2.09–2.22 Å, 0.0 μB, but not stable while the clean core is neutral, so the core itself may hold these carriers", "r²SCAN in the perfect crystal": "not calculated"}}, "charge_levels": {"about": "Transitions between the charges that count, in eV above the perfect crystal's valence edge, so with no shallow, hydrogen-like ones. HSE06 has only the charges that r²SCAN makes stable, or nearly so, in or near its gap, at the core or in the crystal. The core's are given only within the window in which the clean core stays neutral, as judged by the clean array's bands and by opening a bond to trap two carriers. Here it's narrowed by a deeper trap, which separate runs found by relaxing a guest's charged form without the guest.", "r²SCAN": {"crystal's_gap": 1.4, "in_the_perfect_crystal": "none found", "window": [0.11, 0.23], "at_the_core": "none found", "binding_eV_with_the_Fermi_level_at_the_window's_ends": [1.42, 1.66]}, "HSE06": {"crystal's_gap": 1.84, "in_the_perfect_crystal": "none found", "window": [0.13, 0.6], "at_the_core": "none found", "binding_eV_with_the_Fermi_level_at_the_window's_ends": [0.6, 1.54]}}, "by_place": {"about": "r²SCAN's binding at each unlike place that it relaxed, with the charge +1 there and in the perfect crystal. It leaves out 2 where the defect didn't hold that charge or the other dislocation changed, which may be lower.", "columns": ["x from the core's middle (Å)", "y", "the clean site's volume (% over the crystal's)", "nearest atoms", "binding (eV)"], "rows": [[-1.2, 0.6, 7.0, "4 B + 4 As at 2.20–2.60 Å", 0.46], [1.8, 1.0, 7.0, "3 B + 3 As at 2.07–2.57 Å", 0.42]]}, "structures_in_r²SCAN": {"about": "Of the main states. Atoms are given in Å from the guest, with z along the line, and at the core y normal to {111}. The crystal's nearest neighbours are 2.07 Å apart. An interstitial's clean site is the six nearest atoms of the clean cell. A Löwdin charge depends on its basis, and suits only a comparison of the two places.", "clean_core": {"period_ang": 6.77, "in_6.77_ang_of_line": {"rings_of_3_4_5_or_7_atoms": {"5": 4, "7": 8}, "atoms_without_their_four_usual_neighbours": {"As bonded to 1 As and 3 B": 4}}, "shortest_and_longest_bonds_ang": {"B–As": [2.02, 2.24], "As–As": [2.54, 2.55]}, "least_and_greatest_bond_angle_deg": [94, 134]}, "at_the_core": {"ang_from_the_core's_middle": 1.6, "side": "away from the extra half-plane (stretched)", "clean_site's_Voronoi_volume_percent_over_the_crystal's": 5.2, "electron's_potential_energy_at_the_clean_site_over_the_far_atoms'_eV": -0.69, "nearest_atoms": "2 B + 4 As at 2.13–2.52 Å", "host_atoms_that_moved_over_0.3_bonds": 3, "Lowdin_charge_e": 0.88, "moment_added_to_the_cell_muB": 0.0, "charge_correction_eV": 0.1, "atoms": ["Cu 0.00 0.00 0.00", "B -1.99 -0.77 -0.03", "B 1.00 1.90 -0.11", "As -1.75 1.34 -0.09", "As 1.68 -1.53 -0.14", "As -1.01 -1.50 -1.72", "As -0.98 -1.51 1.76", "As 2.02 1.33 1.60", "B 2.45 -0.74 1.58", "As 1.99 1.33 -1.84", "B 2.37 -0.74 -1.89", "B -2.44 2.09 1.66", "B -2.43 2.10 -1.84"]}, "in_the_perfect_crystal": {"nearest_atoms": "4 B + 6 As at 2.13–2.49 Å", "host_atoms_that_moved_over_0.3_bonds": 0, "Lowdin_charge_e": 0.99, "moment_added_to_the_cell_muB": 0.0, "charge_correction_eV": 0.09, "atoms": ["Cu 0.00 0.00 0.00", "B 1.01 -0.71 -1.74", "B 1.01 -0.71 1.75", "B -2.01 -0.71 0.00", "B 0.00 2.14 0.00", "As -1.02 -1.43 -1.75", "As 1.01 1.44 -1.75", "As 2.03 -1.43 0.00", "As -1.02 -1.43 1.76", "As 1.01 1.44 1.76", "As -2.03 1.44 0.00"]}}, "notes_on_the_results": {"doubts": ["With the guest taken out again, with or without one displaced atom put back on its site, the dislocation relaxed up to 0.07 eV below the clean cell in r²SCAN. In every method such a fall is taken off the binding of each state whose core has changed in that way, which the main one's hasn't. A state that is only about halfway there is unsure by the whole fall, and a level includes any difference between its two charges' falls."]}, "run_times": ["r²SCAN relaxation of the host alone in the dipole's cell, with a search for lower electronic states, in our DFT code (576 atoms): 20 s on one H100.", "a search of a defect's sites and shapes, with the learned potential PET-MAD, 2 runs (576 atoms): 327 to 816 s each on 16 vCPUs (AMD EPYC, Intel Xeon).", "r²SCAN relaxation of the defect in the dipole's cell, with a search for lower electronic states, in our DFT code, 26 runs (577 atoms): 27 to 65 s each on one H100.", "relaxations with a learned potential, and not DFT, 13 runs (577 atoms): 6 to 25 s each on one shared H100.", "r²SCAN relaxation of the host after the guest has left, in the dipole's cell, with a search for lower electronic states, in our DFT code, 7 runs (576 atoms): 24 to 27 s each on one H100.", "HSE06 single point of the defect in the dipole's cell, with a search for lower electronic states, in our DFT code, 3 runs (577 atoms): 44 to 45 s each on one H100.", "HSE06 single point of the host alone in the dipole's cell, with a search for lower electronic states, in our DFT code (576 atoms): 34 s on one H100.", "HSE06 single point of the host after the guest has left, in the dipole's cell, with a search for lower electronic states, in our DFT code (576 atoms): 34 s on one H100.", "r²SCAN relaxation of carriers that the clean core traps, in the dipole's cell, with a search for lower electronic states, in our DFT code, 2 runs (576 atoms): 22 s each on one H100.", "HSE06 single point of carriers that the clean core traps, in the dipole's cell, with a search for lower electronic states, in our DFT code (576 atoms): 34 s on one H100.", "dielectric-dependent r²SCAN hybrid single point of the defect in the dipole's cell, with a search for lower electronic states, in our DFT code (577 atoms): 52 s on one H100.", "dielectric-dependent r²SCAN hybrid single point of the host alone in the dipole's cell, with a search for lower electronic states, in our DFT code (576 atoms): 42 s on one H100.", "r²SCAN relaxation of the host alone in the perfect supercell, with a search for lower electronic states, in our DFT code (576 atoms): 20 s on one H100.", "r²SCAN relaxation of the defect in the perfect supercell, with a search for lower electronic states, in our DFT code, 2 runs (577 atoms): 27 to 33 s each on one H100.", "HSE06 single point of the defect in the perfect supercell, with a search for lower electronic states, in our DFT code (577 atoms): 43 s on one H100.", "HSE06 single point of the host alone in the perfect supercell, with a search for lower electronic states, in our DFT code (576 atoms): 38 s on one H100.", "dielectric-dependent r²SCAN hybrid single point of the defect in the perfect supercell, with a search for lower electronic states, in our DFT code (577 atoms): 51 s on one H100.", "dielectric-dependent r²SCAN hybrid single point of the host alone in the perfect supercell, with a search for lower electronic states, in our DFT code (576 atoms): 47 s on one H100."]}